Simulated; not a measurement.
{"formula": "Sr2NiRhO6", "space_group": "I4/m", "property": "electronic permittivity and Born charges", "method": {"name": "HSE06 perturbation theory, with the ions held, on the structure from r²SCAN+U (U = 2.4 eV on Ni), in its magnetic order and averaged over that order's domains", "program": "dft", "known_error": "In our tests of HSE06 on 15 magnetic insulators, beside four in which it gave no value or didn't finish, the electronic permittivity was typically 6% from the measured one, and no crystal's mean error was much over 10%, except in two compounds of Eu, whose values were 20 and 51% too high, but no tested crystal had a moment on a 4d or 5d metal."}, "notes": ["The indices and the reflectance, at normal incidence, hold well below the gap and above the vibrations, and the polarisability is by Clausius and Mossotti's relation. A single permittivity is a mean over directions, and the single index and the reflectance follow from the mean electronic permittivity. The principal indices are listed lowest first, and the birefringence is their spread.", "Tensors have x along a and y in the plane of a and b, and a Born tensor is that of the atom at its site's listed position, with a row for each direction of the field. An element's sites are numbered in the structure's order.", "The structure's stability wasn't tested in HSE06.", "The remaining notes are on the crystal's structure and ground state.", "r²SCAN+U can choose the wrong magnetic order, or give one to a crystal that really has none."], "caution": "Some of these results are doubtful; see the notes after them.", "structure": {"cell": {"a": 5.5, "c": 7.932}, "sites": [["Sr", "4d", 0, 0.5, 0.25], ["Ni", "2a", 0, 0, 0], ["Rh", "2b", 0, 0, 0.5], ["O", "4e", 0, 0, 0.257], ["O", "8h", 0.2156, 0.2962, 0]], "relaxed_in": "r²SCAN+U (U = 2.4 eV on Ni)", "starting_structure": "a calculated one from the Alexandria database"}, "values": {"electronic_permittivity": 8.14, "refractive_index": 2.85, "principal_refractive_indices": [2.842, 2.859, 2.859], "birefringence": 0.017, "reflectance_below_the_gap": 0.231, "electronic_polarisability_Å3_per_formula_unit": 20.2, "electronic_permittivity_tensor": [[8.17, 0, 0], [0, 8.17, 0], [0, 0, 8.08]], "born_charges_e": [{"site": "Sr", "mean": 2.55, "tensor": [[2.5, -0.12, 0], [0.12, 2.5, 0], [0, 0, 2.65]]}, {"site": "Ni", "mean": 2.83, "tensor": [[2.85, 0.2, 0], [-0.2, 2.85, 0], [0, 0, 2.79]]}, {"site": "Rh", "mean": 7.71, "tensor": [[7.5, -0.09, 0], [0.09, 7.5, 0], [0, 0, 8.12]]}, {"site": "O1", "mean": -2.56, "tensor": [[-1.61, -0.07, 0], [0.07, -1.61, 0], [0, 0, -4.45]]}, {"site": "O2", "mean": -2.63, "tensor": [[-3.57, -1.17, 0], [-1.29, -2.5, 0], [0, 0, -1.83]]}]}, "ground_state": {"method": "r²SCAN+U", "program": "dft", "energy_above_hull_meV_per_atom": 0, "magnetic_order": "antiferromagnetic"}, "notes_on_the_results": {"notes": ["Those differ slightly, which adds to the error of any difference between the runs, and can by itself fail a check.", "The field's first k-mesh was too coarse, so HSE06's response is from a finer one.", "Where the gap without exact exchange is narrow or closed, as it is here, HSE06's electronic permittivity can be far off.", "The remaining notes are on the crystal's structure and ground state.", "In its magnetic order, a distortion shifts atoms by up to 0.04 Å, which is averaged out in the structure that is given.", "The crystal has moments on Rh, which has no U, and in our tests on such compounds the gap in r²SCAN+U was typically a third of HSE06's.", "The ground state leaves out spin–orbit coupling, which is strong on Rh, and can change or remove the moments, and with them the order and any gap."]}, "run_times": {"this_property": ["HSE06 single point (40 atoms, 16 k-points, spin-polarised): 2.0 min on 16 vCPUs (Intel Xeon).", "HSE06 DFPT permittivity and Born charges with their ground state (40 atoms, 16 k-points, spin-polarised): 2.9 h on 32 vCPUs (Intel Xeon).", "PBEsol+U single point, 7 runs (40 atoms, spin-polarised): from 9 s (24 k-points) to 44 s (90 k-points) on 16 vCPUs, summing to 1.8 min.", "PBEsol+U search for the lowest filling of the orbitals (40 atoms, 6 k-points, spin-polarised, light settings): 55 s on 4 vCPUs (AMD EPYC).", "PBEsol+U single point with band energies, 3 runs (40 atoms, 90 k-points, spin-polarised): from 37 s (bands at 34 k-points) to 2.2 min (bands at 105 k-points) on 16 vCPUs, summing to 3.8 min.", "HSE06 DFPT permittivity and Born charges with their ground state (40 atoms, 84 k-points, further k-points of its own for the field's response, spin-polarised): 3.9 h on 32 vCPUs (Intel Xeon).", "Together these used 220 vCPU-hours."]}}